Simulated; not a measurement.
{"formula": "HgCd3O4", "space_group": "Pmn2_1", "property": "Seebeck coefficient against doping and temperature", "of": {"carriers": "electrons"}, "method": {"name": "Boltzmann equation at a constant relaxation time, on HSE06's bands with spin–orbit coupling, as our own script fitted them to its levels and r²SCAN's", "program": "The DFT code and BoltzTraP2 26.3.1", "known_error": "In our tests on five undoped semimetals at 300 K, it had the wrong sign in two, and missed the measured coefficients by 8 to 79 μV/K, while it gave another, Fe₂VAl, a false gap of about 1 eV. In later tests with the DFT code on ScAs and WSi₂, whose bands overlap by over 1 eV, it had the right signs, and missed their small coefficients by up to 7 μV/K. In our tests on 16 doped crystals with gaps under 1 eV in r²SCAN, it missed 66 measured coefficients by 20 μV/K in the median, and nine in ten by under 70."}, "notes": ["BoltzTraP2 interpolated the bands from 126 k-points that symmetry leaves distinct, and misses further points near the edges by about 1 meV.", "The undoped values hang on the gap, and the coefficient above all on the assumption that electrons and holes have the same relaxation time. At 300 K they hold only for a perfect crystal, since a real one's defects can outnumber so few carriers. At 300 K the coefficient can be tens of μV/K off, since the sums count no state over 18 kT from the Fermi level.", "Each mass is that of one parabolic band with as many electrons and the same conductivity or Seebeck coefficient. Those are of the electrons alone, and count the undoped crystal's own among them.", "The values without an axis are for grains of all orientations side by side.", "While one sign of carrier conducts, the coefficient depends on how the relaxation time changes with energy, and not on its length. The second set of values has scattering in proportion to the density of states, which in doped crystals missed measurements by more, nearly always falling short, and sometimes had the wrong sign.", "The highest power factor is sought among the dopings of 10¹⁷ to 10²¹ per cm³ that give the coefficient the carriers' own sign, and leave the Fermi level within 0.5 eV of the gap.", "Doping only moves the Fermi level in the static crystal's bands, which is crude at 10²¹ per cm³. Phonon drag and polarons are left out, and whether the crystal can be so doped or so heated isn't calculated."], "caution": "Some of these results are doubtful; see the notes after them.", "values": {"net_doping_per_cm3": [1e+18, 1e+19, 1e+20, 1e+21], "seebeck_coefficient_microvolt_per_K": {"300 K": [-226, -79, -26, null], "600 K": [-317, -145, -51, null], "900 K": [-280, -195, -75, null]}, "seebeck_coefficient_with_scattering_by_density_of_states_microvolt_per_K": {"300 K": [-172, -40, -7, null], "600 K": [-255, -87, -14, null], "900 K": [-256, -128, -24, null]}, "seebeck_coefficient_by_axis_microvolt_per_K": {"a": {"300 K": [-224, -78, -25, null], "600 K": [-315, -144, -50, null], "900 K": [-273, -192, -74, null]}, "b": {"300 K": [-225, -79, -25, null], "600 K": [-316, -144, -50, null], "900 K": [-275, -193, -74, null]}, "c": {"300 K": [-229, -81, -27, null], "600 K": [-321, -149, -53, null], "900 K": [-295, -200, -79, null]}}, "conductivity_over_relaxation_time_1e18_per_ohm_m_s": {"300 K": [0.22, 1.9, 12, null], "600 K": [0.19, 1.7, 12, null], "900 K": [0.33, 1.6, 11, null]}, "conductivity_over_relaxation_time_by_axis_1e18_per_ohm_m_s": {"a": {"300 K": [0.24, 2.0, 12, null], "600 K": [0.21, 1.9, 12, null], "900 K": [0.36, 1.7, 12, null]}, "b": {"300 K": [0.23, 2.0, 12, null], "600 K": [0.21, 1.8, 12, null], "900 K": [0.36, 1.7, 12, null]}, "c": {"300 K": [0.17, 1.5, 11, null], "600 K": [0.16, 1.4, 10, null], "900 K": [0.27, 1.3, 10, null]}}, "undoped_seebeck_coefficient_microvolt_per_K": {"300 K": -772, "600 K": -390, "900 K": -263}, "undoped_seebeck_coefficient_with_scattering_by_density_of_states_microvolt_per_K": {"300 K": -920, "600 K": -445, "900 K": -285}, "undoped_seebeck_coefficient_by_axis_microvolt_per_K": {"a": {"300 K": -746, "600 K": -375, "900 K": -253}, "b": {"300 K": -762, "600 K": -381, "900 K": -255}, "c": {"300 K": -822, "600 K": -422, "900 K": -288}}, "undoped_conductivity_over_relaxation_time_1e18_per_ohm_m_s": {"300 K": 3.1e-05, "600 K": 0.022, "900 K": 0.24}, "undoped_conductivity_over_relaxation_time_by_axis_1e18_per_ohm_m_s": {"a": {"300 K": 3.5e-05, "600 K": 0.024, "900 K": 0.27}, "b": {"300 K": 3.4e-05, "600 K": 0.024, "900 K": 0.26}, "c": {"300 K": 2.4e-05, "600 K": 0.017, "900 K": 0.2}}, "undoped_carriers_of_each_sign_per_cm3": {"300 K": 130000000000000.0, "600 K": 1e+17, "900 K": 1.3e+18}, "fermi_level_above_the_conduction_band_bottom_eV": {"300 K": [0.01, 0.12, 0.44, null], "600 K": [-0.06, 0.1, 0.43, null], "900 K": [-0.09, 0.06, 0.42, null]}, "conductivity_mass_in_electron_masses": {"300 K": [0.13, 0.15, 0.24, null], "600 K": [0.15, 0.16, 0.24, null], "900 K": [0.17, 0.18, 0.25, null]}, "seebeck_mass_in_electron_masses": {"300 K": [0.12, 0.13, 0.18, null], "600 K": [0.13, 0.14, 0.18, null], "900 K": [0.14, 0.14, 0.19, null]}, "highest_power_factor_over_relaxation_time_1e10_W_per_m_K2_s": {"300 K": 1.3, "600 K": 3.6, "900 K": 6.9}, "doping_at_that_power_factor_per_cm3": {"300 K": 4e+18, "600 K": 1e+19, "900 K": 4e+19}, "seebeck_coefficient_at_that_power_factor_microvolt_per_K": {"300 K": -133, "600 K": -132, "900 K": -119}, "gap_of_these_bands_eV": 0.56}, "structure": {"cell": {"a": 7.36, "b": 6.37, "c": 5.66}, "sites": [["Hg", "2a", 0, 0.1674, 0], ["Cd", "2a", 0, 0.835, 0.4926], ["Cd", "4b", 0.2489, 0.3326, 0.4929], ["O", "2a", 0, 0.1661, 0.589], ["O", "2a", 0, 0.8243, 0.1002], ["O", "4b", 0.2434, 0.6626, 0.6007]], "relaxed_in": "r²SCAN", "starting_structure": "a calculated one from the Alexandria database"}, "ground_state": {"method": "r²SCAN", "program": "dft", "energy_above_hull_meV_per_atom": 113, "magnetic_order": "none"}, "notes_on_the_results": {"notes": ["The bands are r²SCAN's, corrected by a fit to HSE06's own levels at 62 k-points. Near the edges the fit misses a point that is left out of it by about 24 meV, on average.", "The bands have a gap of 0.56 eV, against a gap of 0.02 eV in r²SCAN with spin–orbit coupling. HSE06 was made self-consistent on a thin k-mesh, which can widen a narrow gap by about 0.05 eV.", "Within 0.3 eV of their bottom, the conduction bands have minima at Γ (one valley). Near the valence band's top the fit misses one of HSE06's own levels by 83 meV.", "If the real crystal has a gap, even HSE06 may leave it too narrow or closed, since the structure was relaxed without one, which can move the bonds that set it.", "The undoped crystal's own electrons and holes change the coefficient by 10 μV/K or more up to 10¹⁸ per cm³ at 900 K, and the second set's often at heavier doping and lower temperature too. Those values hang on the gap, and on giving electrons and holes the same relaxation time.", "A null Seebeck coefficient at one doping is where the Fermi level would lie over 0.5 eV beyond the gap, which wasn't calculated.", "The remaining notes are on the crystal's structure and ground state.", "The ground state's bands, in r²SCAN, touch or overlap only slightly, and that functional can close a real gap."]}, "run_times": {"this_property": ["r²SCAN+SOC single point with band energies, 6 runs (16 atoms, 200 k-points): from 45 s (bands at 4 k-points) to 70 s (bands at 62 k-points) on 16 vCPUs (AMD EPYC), summing to 5.6 min.", "Gaussian-process model of a hybrid's correction to the bands, 5 runs: 2 to 3 s each on 4 vCPUs (AMD EPYC), summing to 12 s.", "HSE06+SOC single point with band energies, 9 runs (16 atoms, 3×3×3 k-mesh, bands at 6 k-points, light settings): 1.7 to 2.0 min each on 32 vCPUs (AMD EPYC), summing to 17 min.", "BoltzTraP2, band interpolation and Boltzmann transport (16 atoms, 22 bands, 126 irreducible k-points): 13 s on 4 vCPUs (AMD EPYC).", "BoltzTraP2, band interpolation and search for valleys (16 atoms, 22 bands, 126 irreducible k-points): 7 s on 4 vCPUs (AMD EPYC).", "Together these used 10 vCPU-hours."]}}